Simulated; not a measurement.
{"formula": "BaCdGe", "space_group": "P6_3/mmc", "property": "relaxed structure and formation energy", "method": {"name": "r²SCAN", "program": "dft", "known_error": "On alloys and other crystals with few anions or none in our tests, it missed measured formation enthalpies by 0.05 eV per atom and volumes by 1.5% on average. Its competing phases and elements may have used one too. Put on one zero, their energies agreed within 0.13 meV per atom in nine of ten, but about one magnetic run in fifty ended in another state."}, "notes": ["A learned potential took the relaxation's first steps, and DFT finished it. No distortion of lower symmetry was looked for, except any that an order of spins or orbitals brings, so the crystal may be unstable against one.", "The hull is built from a list of measured and predicted phases of these elements, in the same method. Most of those were relaxed by a learned potential and then loosely by DFT, which in a few left the potential's cell as it was.", "The states at the Fermi level are averaged over about 0.1 eV.", "The formation energy is relative to bcc Ba, hcp Cd and diamond Ge."], "values": {"formation_energy_eV_per_atom": -0.584, "energy_above_hull_meV_per_atom": 0, "cohesive_energy_eV_per_atom": 2.91, "band_gap_eV": 0.0, "states_at_fermi_level_per_eV_per_atom": 0.09, "unenhanced_sommerfeld_coefficient_mJ_per_K2_per_mol_of_atoms": 0.21, "density_g_per_cm3": 5.83, "volume_Å3_per_atom": 30.6, "magnetic_order": "none", "dimensions_of_bonding": 3, "is_polar": false, "nearest_neighbours_Å": {"Cd–Ge": 2.71, "Ba–Cd": 3.62}, "neighbours": {"Ba": "6 Cd at 3.62 Å and 6 Ge at 3.62 Å", "Cd": "3 Ge at 2.71 Å and 6 Ba at 3.62 Å", "Ge": "3 Cd at 2.71 Å and 6 Ba at 3.62 Å"}, "lowest_mixture_of_other_formulas": [{"formula": "BaCd3Ge", "space_group": "Cmcm", "share_of_atoms": 0.556, "formation_energy_eV_per_atom": -0.404, "structure_is_by_analogy": true}, {"formula": "BaGe", "space_group": "Cmcm", "share_of_atoms": 0.444, "formation_energy_eV_per_atom": -0.719, "structure_is_from": "the Materials Project"}], "energy_above_that_mixture_meV_per_atom": -40}, "measured": ["Measured at an unlisted temperature: a = 4.701 Å and c = 9.402 Å (Merlo et al., Journal of the Less-Common Metals 171, 329, 1991; COD 1527799). The relaxed volume is 2.0% larger.", "Measured: volume 29.99 Å³/atom (diffraction)."], "structure": {"cell": {"a": 4.696, "c": 9.612}, "sites": [["Ba", "2a", 0, 0, 0], ["Cd", "2c", "1/3", "2/3", 0.25], ["Ge", "2d", "1/3", "2/3", 0.75]], "relaxed_in": "r²SCAN", "before_relaxation": {"source": "a measured one from the Crystallography Open Database", "space_group": "P6_3/mmc", "cell": {"a": 4.701, "c": 9.402}, "sites": [["Ba", "2a", 0, 0, 0], ["Cd", "2c", "1/3", "2/3", 0.25], ["Ge", "2d", "1/3", "2/3", 0.75]]}}, "notes_on_the_results": {"notes": ["Only estimates put some other structures of this formula higher, so one may still be lower. They rest partly on a stored DFT result in the DFT code's r²SCAN+rVV10, shifted by a fit to the scale of the DFT code's r²SCAN, and partly on a structure that a learned potential relaxed, and DFT didn't. The nearest are in space groups Pnma and C2/m, and are estimated to lie about 20 and 60 meV per atom higher.", "The relaxed crystal is itself among the listed phases, one from the Materials Project, and the Materials Project or the COD lists a sample in its space group.", "No lower state came from starting with parallel spins.", "It has no gap, as the valence and conduction bands overlap, by at least 0.32 eV."]}, "run_times": {"relaxation_and_ground_state": ["r²SCAN single point, 5 runs (6 atoms): from 6 s (256 k-points, light settings) to 10 s (256 k-points, spin-polarised, light settings) on 4 vCPUs (AMD EPYC), summing to 44 s.", "r²SCAN relaxation (6 atoms, 256 k-points, 4 steps): 9 s on 4 vCPUs (AMD EPYC).", "r²SCAN single point with band energies, 2 runs (6 atoms, 324 k-points): 10 s (bands at 8 k-points) and 18 s (bands at 114 k-points) on 4 vCPUs (AMD EPYC).", "r²SCAN single point with band energies (6 atoms, 324 k-points, bands at 330 k-points): 9 s on 16 vCPUs (Intel Xeon).", "Together these used 7.8 vCPU-minutes."]}}